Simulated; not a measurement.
{"formula": "Y2CoAs", "space_group": "Amm2", "property": "relaxed structure and formation energy", "method": {"name": "r²SCAN", "program": "dft", "known_error": "On magnetic metals in our tests, it missed measured formation enthalpies by 0.08 eV per atom and volumes by 2% on average. Its competing phases and elements may have used any of our builds. Put on one zero, their energies agreed within 0.13 meV per atom in nine of ten, but about one magnetic run in fifty ended in another state."}, "notes": ["A learned potential took the relaxation's first steps, and DFT finished it. No distortion of lower symmetry was looked for, except any that an order of spins or orbitals brings, so the crystal may be unstable against one.", "The hull is built from a list of measured and predicted phases of these elements, in the same method. Most of those were relaxed by a learned potential and then loosely by DFT, which in a few left the potential's cell as it was.", "In our tests the cohesive energies of 22 transition metals missed by 0.4 eV per atom on average, and a compound carries its elements' errors in proportion.", "The states at the Fermi level are averaged over about 0.1 eV.", "A label such as Y1 counts that element's sites, in the structure's order.", "The formation energy is relative to hcp Y (ferromagnetic in r²SCAN, unlike the real metal; the moments lower that metal by about 40 meV per Y atom), ferromagnetic fcc Co (lower in r²SCAN than its usual form) and black As (not its usual form).", "Our list of phases has no other structure of this formula, so none was compared.", "r²SCAN puts the magnetic metals Cr, Fe and Co too low in energy beside many of their compounds, so one that has been made can seem unstable, most of all where that element is among its competing phases. In our tests, the formation energies of CoSb, Co₂P, Zr₂Co, HfCo₂, FeGe, FeSi and Cr₃Si lay about 0.1 to 0.2 eV per atom above measured ones, but those of Pt's alloys with Cr or Fe (CrPt₃, FePt, FePt₃ and Fe₃Pt) lay about as far below.", "r²SCAN can give a metal moments that are too large, or that the real one lacks, and can choose the wrong order."], "caution": "Some of these results are doubtful; see the notes after them.", "values": {"formation_energy_eV_per_atom": -0.869, "energy_above_hull_meV_per_atom": 97, "cohesive_energy_eV_per_atom": 4.83, "band_gap_eV": 0.0, "states_at_fermi_level_per_eV_per_atom": 0.39, "unenhanced_sommerfeld_coefficient_mJ_per_K2_per_mol_of_atoms": 0.91, "density_g_per_cm3": 5.98, "volume_Å3_per_atom": 21.65, "magnetic_order": "antiferromagnetic", "kind_of_order_is_decided_in_this_method": true, "net_moment_μB_per_formula_unit": 0.0, "dimensions_of_bonding": 3, "is_polar": true, "nearest_neighbours_Å": {"Co–As": 2.63, "Y–Co": 2.91, "Y–As": 2.94}, "neighbours": {"Y1": "4 As at 2.94 Å, 3 Co (1 at 2.97 and 2 at 3.10 Å) and 6 Y (2 at 3.64 and 4 at 3.69 Å)", "Y2": "4 Co at 2.91 Å, 3 As (2 at 3.01 and 1 at 3.09 Å) and 6 Y (2 at 3.64 and 4 at 3.69 Å)", "Co": "2 As at 2.63 Å (102° apart) and 7 Y (4 at 2.91, 1 at 2.97 and 2 at 3.10 Å)", "As": "2 Co at 2.63 Å (102° apart) and 7 Y (4 at 2.94, 2 at 3.01 and 1 at 3.09 Å)"}, "shortest_distances_of_other_pairs_Å": {"Co–Co": 3.95}, "lowest_mixture_of_other_formulas": [{"formula": "YAs", "space_group": "Fm-3m", "share_of_atoms": 0.5, "formation_energy_eV_per_atom": -1.816, "structure_is_from": "the Materials Project"}, {"formula": "YCo", "space_group": "R-3m", "share_of_atoms": 0.5, "formation_energy_eV_per_atom": -0.116, "structure_is_from": "the Materials Project"}], "energy_above_that_mixture_meV_per_atom": 97}, "structure": {"cell": {"a": 4.09, "b": 3.946, "c": 10.733}, "sites": [["Y", "2a", 0, 0, 0], ["Y", "2b", 0.5, 0, 0.281], ["Co", "2a", 0, 0, 0.723], ["As", "2b", 0.5, 0, 0.5689]], "relaxed_in": "r²SCAN", "before_relaxation": {"source": "a calculated one from the Alexandria database", "space_group": "Amm2", "cell": {"a": 4.066, "b": 3.926, "c": 10.644}, "sites": [["Y", "2a", 0, 0, 0], ["Y", "2b", 0.5, 0, 0.2807], ["Co", "2a", 0, 0, 0.7183], ["As", "2b", 0.5, 0, 0.5712]]}}, "notes_on_the_results": {"notes": ["Through its 4 As, Y1 shares edges with 6 Y, and corners with 12 Y (Y–As–Y 75 to 151°). Through its 3 As, Y2 shares edges with 2 Y, and corners with 14 Y (Y–As–Y 75 to 139°). That count leaves out Co.", "In its magnetic order, a distortion shifts atoms by up to 0.02 Å, which is averaged out in the structure that is given."]}, "run_times": {"relaxation_and_ground_state": ["The learned potential PET-OMat, first guess at the structure, which DFT may not use (4 atoms): 8 s on 4 vCPUs (AMD EPYC).", "r²SCAN single point, 11 runs: from 8 s (4 atoms, 480 k-points, spin-polarised, light settings) to 18 s (8 atoms, 200 k-points, spin-polarised, light settings) on 4 vCPUs (AMD EPYC), summing to 2.3 min.", "r²SCAN single point, 6 runs (spin-polarised): from 15 s (8 atoms, 270 k-points, light settings) to 68 s (16 atoms, 640 k-points) on 16 vCPUs (AMD EPYC), summing to 2.8 min.", "r²SCAN relaxation, 5 runs (spin-polarised): from 12 s (4 atoms, 480 k-points, 5 steps) to 58 s (8 atoms, 1,280 k-points, 5 steps) on 16 vCPUs (AMD EPYC), summing to 3.0 min.", "r²SCAN single point with band energies (16 atoms, 640 k-points, bands at 150 k-points, spin-polarised): 7.4 min on 16 vCPUs (Intel Xeon).", "Together these used 3.7 vCPU-hours."]}}